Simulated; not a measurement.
{"material": "amorphous Ga₀.₈Hf₀.₂O₁.₃₇N₀.₁₅ on Si", "family": "amorphous insulators on silicon, germanium and other cubic channels", "design": {"channel": "Si", "host": "Ga", "guest": "Hf", "share": 0.2, "nitrogen": 0.1}, "what": "one cell of amorphous Ga₀.₈Hf₀.₂O₁.₃₇N₀.₁₅", "formula": "Ga37Hf9N7O63", "method": "Quenched from the melt with the learned potential PET-MAD, which also gave the vibrations, and relaxed with its cell in r²SCAN (our DFT code). The gap with vibrations is from one snapshot, so its difference from the gap at rest is noisy. A gap is at Γ. It passes over one filled level for every 20 anions, and up to as many empty ones that are spread over fewer than ten atoms. The optical permittivity is from r²SCAN in VASP.", "check_against_measurements": {"summary": "This method failed its check, against internal photoemission from one group on 12 channels and photoemission from seven groups on silicon. Between channels, a change in the insulator's conduction edge over the channel's valence edge was 0.68 eV off (root mean square), where 0.5 was allowed and predicting no change gives 0.70. A change of insulator was 0.69 eV off for electrons, against 0.64, and 0.87 for holes, against 0.92. Without silica, both were about twice as far off as predicting no change. Against internal photoemission, the conduction edges of insulators other than silica lay 0.5 eV too low on silicon, on average, and 0.5 eV too high on germanium. Barriers for holes were 0.7 eV too high on average, and Al₂O₃'s and HfO₂'s on silicon 0.9 to 2.3 eV too high. Nine of the alloy channels weren't compared, SiGe among them. The channel's gap, which the barrier for electrons subtracts, is unchecked, as are the density, the permittivity and the bonds.", "properties": {}}, "caveats": ["By our own rule, a cell is partly crystallised if its cations' strongest Bragg peak is over half a perfect crystal's. Glassy ones have 0.15 to 0.4 of it, and some lie between.", "The hybrid's gaps of these glasses can miss those of real films by about 2 eV either way. Silica's is 9.9 eV against a measured 8.9 (Afanas'ev and Stesmans, 2000)."], "quench_ps": 13.8, "partly_crystallised": false, "density_g_cm3": 5.786, "optical_permittivity_zz": 3.663, "gap_ev": {"r2scan": 2.727, "hse06": 3.708, "dielectric_dependent_pbe0": 4.645, "dielectric_dependent_pbe0_with_vibrations": 4.428}, "cations": {"Ga": {"anions_around": 4.378, "median_bond_angstrom": 1.897}, "Hf": {"anions_around": 6.333, "median_bond_angstrom": 2.13}}, "largest_force_left_ev_angstrom": 0.032, "structure_from_learned_potential": {"lattice_angstrom": [[11.564, 0.0, 0.0], [0.0, 11.564, 0.0], [0.0, 0.0, 11.564]], "sites_fractional": [["N", 0.459, 0.7125, 0.3433], ["O", 0.2914, 0.5796, 0.7968], ["O", 0.4262, 0.7027, 0.1082], ["O", 0.6453, 0.3829, 0.5637], ["Ga", 0.3599, 0.7037, 0.7394], ["Ga", 0.7724, 0.1084, 0.4058], ["Ga", 0.1207, 0.6956, 0.2571], ["Ga", 0.8309, 0.1537, 0.6744], ["O", 0.1758, 0.0531, 0.2826], ["Hf", 0.3934, 0.8321, 0.2205], ["O", 0.3912, 0.0454, 0.8908], ["Ga", 0.544, 0.6838, 0.9946], ["Hf", 0.9258, 0.8658, 0.754], ["O", 0.703, 0.3834, 0.8169], ["Ga", 0.3915, 0.3658, 0.3551], ["Ga", 0.1494, 0.9273, 0.1802], ["Ga", 0.7135, 0.2133, 0.9569], ["O", 0.4627, 0.9933, 0.1634], ["O", 0.4735, 0.452, 0.249], ["Ga", 0.848, 0.6314, 0.6394], ["O", 0.8271, 0.2646, 0.4121], ["Ga", 0.6045, 0.3106, 0.7072], ["O", 0.3725, 0.4133, 0.0192], ["Ga", 0.8715, 0.3775, 0.8059], ["O", 0.2805, 0.0579, 0.5872], ["O", 0.2335, 0.5817, 0.2976], ["Ga", 0.43, 0.1984, 0.8415], ["Hf", 0.5295, 0.5263, 0.5859], ["O", 0.0922, 0.2237, 0.9852], ["O", 0.6416, 0.0777, 0.3299], ["O", 0.6968, 0.1622, 0.7711], ["O", 0.7389, 0.9017, 0.8286], ["O", 0.0626, 0.1556, 0.4835], ["Ga", 0.2471, 0.3068, 0.0021], ["O", 0.4051, 0.9591, 0.3859], ["O", 0.8696, 0.2348, 0.894], ["O", 0.1293, 0.911, 0.4957], ["O", 0.2544, 0.717, 0.5212], ["O", 0.8014, 0.7091, 0.2767], ["Ga", 0.0126, 0.3517, 0.0356], ["Ga", 0.9146, 0.3309, 0.2903], ["Ga", 0.365, 0.195, 0.5703], ["O", 0.8017, 0.4589, 0.2915], ["Hf", 0.3006, 0.8967, 0.5073], ["N", 0.4857, 0.1895, 0.684], ["O", 0.1523, 0.3904, 0.1088], ["O", 0.8713, 0.3105, 0.6544], ["N", 0.6329, 0.5823, 0.1251], ["Ga", 0.6655, 0.5375, 0.8265], ["O", 0.9142, 0.0222, 0.6564], ["Ga", 0.7673, 0.4709, 0.1287], ["Ga", 0.4179, 0.9226, 0.7942], ["Hf", 0.5193, 0.3652, 0.0963], ["O", 0.8369, 0.8618, 0.0853], ["O", 0.9918, 0.7132, 0.6464], ["O", 0.4021, 0.4895, 0.4694], ["O", 0.0757, 0.7868, 0.1322], ["O", 0.6891, 0.3447, 0.0576], ["Ga", 0.7201, 0.9218, 0.983], ["Ga", 0.6045, 0.0746, 0.6648], ["O", 0.9668, 0.7522, 0.8951], ["Ga", 0.1435, 0.4531, 0.2623], ["O", 0.2367, 0.3005, 0.5868], ["Ga", 0.0049, 0.1309, 0.8903], ["O", 0.4831, 0.2378, 0.2002], ["O", 0.0314, 0.7051, 0.3965], ["O", 0.0286, 0.2189, 0.2495], ["O", 0.0241, 0.5618, 0.223], ["Ga", 0.026, 0.0838, 0.3436], ["O", 0.5421, 0.2342, 0.9487], ["N", 0.2366, 0.3227, 0.325], ["O", 0.2857, 0.1753, 0.0916], ["Ga", 0.9865, 0.8615, 0.0174], ["Ga", 0.5147, 0.6097, 0.2315], ["O", 0.5465, 0.9329, 0.6918], ["O", 0.8493, 0.5342, 0.5119], ["Ga", 0.3848, 0.4676, 0.8579], ["O", 0.0175, 0.0009, 0.1104], ["N", 0.8803, 0.0242, 0.3223], ["O", 0.0288, 0.4071, 0.3927], ["O", 0.0889, 0.9036, 0.721], ["Ga", 0.7466, 0.7148, 0.1286], ["Ga", 0.3578, 0.0384, 0.0504], ["Hf", 0.4856, 0.1001, 0.3038], ["Ga", 0.9295, 0.5997, 0.9175], ["Ga", 0.8003, 0.3796, 0.521], ["Ga", 0.1875, 0.2047, 0.2175], ["O", 0.9576, 0.9782, 0.8973], ["O", 0.2734, 0.9108, 0.0806], ["O", 0.4683, 0.7811, 0.8537], ["Hf", 0.638, 0.7761, 0.7358], ["Ga", 0.8621, 0.0111, 0.1636], ["O", 0.5236, 0.5379, 0.9101], ["O", 0.989, 0.4451, 0.9066], ["Ga", 0.092, 0.7538, 0.5322], ["O", 0.8546, 0.5474, 0.7807], ["N", 0.0739, 0.172, 0.7469], ["O", 0.4852, 0.6858, 0.6397], ["O", 0.2332, 0.8197, 0.2901], ["O", 0.6267, 0.8164, 0.0606], ["Ga", 0.3368, 0.6306, 0.4093], ["Hf", 0.0945, 0.0428, 0.627], ["O", 0.4342, 0.2251, 0.4308], ["O", 0.7494, 0.0715, 0.044], ["O", 0.4845, 0.4316, 0.7166], ["Ga", 0.1886, 0.2746, 0.7401], ["O", 0.7893, 0.7849, 0.652], ["O", 0.3213, 0.8534, 0.6886], ["Ga", 0.1341, 0.2975, 0.455], ["Hf", 0.8987, 0.5959, 0.3445], ["O", 0.6808, 0.6867, 0.8786], ["O", 0.7198, 0.1094, 0.5589], ["O", 0.844, 0.5968, 0.0494], ["O", 0.674, 0.597, 0.6683], ["O", 0.8934, 0.3571, 0.1314], ["N", 0.3039, 0.3085, 0.8436]]}, "structure_after_r2scan": {"lattice_angstrom": [[11.962, 0.342, -0.12], [0.342, 11.303, 0.33], [-0.12, 0.33, 11.255]], "sites_fractional": [["N", 0.4724, 0.6858, 0.3748], ["O", 0.2808, 0.6031, 0.8044], ["O", 0.4428, 0.7128, 0.1243], ["O", 0.6382, 0.4086, 0.5286], ["Ga", 0.3295, 0.7081, 0.6986], ["Ga", 0.7815, 0.1008, 0.4189], ["Ga", 0.1253, 0.7095, 0.2671], ["Ga", 0.8271, 0.1491, 0.7105], ["O", 0.1808, 0.0402, 0.285], ["Hf", 0.3995, 0.8378, 0.2358], ["O", 0.3952, 0.0537, 0.8868], ["Ga", 0.5514, 0.6905, 0.9983], ["Hf", 0.9186, 0.8499, 0.7458], ["O", 0.6902, 0.3628, 0.7965], ["Ga", 0.3851, 0.373, 0.3646], ["Ga", 0.145, 0.9627, 0.1487], ["Ga", 0.6963, 0.2123, 0.9454], ["O", 0.478, 0.9862, 0.1648], ["O", 0.4706, 0.4453, 0.2521], ["Ga", 0.8299, 0.6361, 0.6217], ["O", 0.8249, 0.2605, 0.4064], ["Ga", 0.5818, 0.3373, 0.6653], ["O", 0.3539, 0.4145, 0.0391], ["Ga", 0.8598, 0.3741, 0.7941], ["O", 0.2754, 0.0669, 0.5602], ["O", 0.2355, 0.5822, 0.294], ["Ga", 0.4314, 0.2126, 0.8381], ["Hf", 0.534, 0.5802, 0.5403], ["O", 0.1029, 0.2282, 0.9831], ["O", 0.6511, 0.0555, 0.3587], ["O", 0.6948, 0.1243, 0.8028], ["O", 0.7495, 0.8774, 0.8363], ["O", 0.0599, 0.16, 0.4956], ["Ga", 0.2424, 0.309, 0.0093], ["O", 0.4117, 0.9534, 0.3826], ["O", 0.8801, 0.2098, 0.8667], ["O", 0.1162, 0.9285, 0.4763], ["O", 0.2506, 0.717, 0.543], ["O", 0.804, 0.711, 0.288], ["Ga", 0.0092, 0.343, 0.0403], ["Ga", 0.9217, 0.3212, 0.2926], ["Ga", 0.3626, 0.1953, 0.5653], ["O", 0.8233, 0.4634, 0.2835], ["Hf", 0.2866, 0.9076, 0.4876], ["N", 0.4863, 0.2059, 0.6784], ["O", 0.1394, 0.3968, 0.107], ["O", 0.8615, 0.3041, 0.6482], ["N", 0.6336, 0.5739, 0.1344], ["Ga", 0.6139, 0.5063, 0.827], ["O", 0.9226, 0.0252, 0.6655], ["Ga", 0.7668, 0.4574, 0.1249], ["Ga", 0.4199, 0.9238, 0.7912], ["Hf", 0.5187, 0.3761, 0.0903], ["O", 0.8532, 0.8668, 0.0924], ["O", 0.9704, 0.6991, 0.6411], ["O", 0.3909, 0.4843, 0.4832], ["O", 0.0894, 0.8138, 0.1365], ["O", 0.6858, 0.3518, 0.0372], ["Ga", 0.7314, 0.9232, 0.9861], ["Ga", 0.608, 0.083, 0.6739], ["O", 0.9629, 0.7295, 0.894], ["Ga", 0.1426, 0.4601, 0.2567], ["O", 0.2332, 0.3016, 0.5928], ["Ga", 0.0194, 0.1122, 0.9108], ["O", 0.5159, 0.2291, 0.1911], ["O", 0.0414, 0.7069, 0.4068], ["O", 0.0441, 0.2159, 0.2634], ["O", 0.0322, 0.5859, 0.2164], ["Ga", 0.0371, 0.0672, 0.3621], ["O", 0.533, 0.2441, 0.9505], ["N", 0.2384, 0.3244, 0.3324], ["O", 0.2946, 0.175, 0.1081], ["Ga", 0.9839, 0.8369, 0.0118], ["Ga", 0.5194, 0.5997, 0.2426], ["O", 0.5431, 0.943, 0.6879], ["O", 0.8552, 0.5259, 0.5076], ["Ga", 0.3604, 0.4806, 0.8772], ["O", 0.013, 0.0409, 0.0858], ["N", 0.8922, 0.0282, 0.3248], ["O", 0.0308, 0.4127, 0.386], ["O", 0.084, 0.862, 0.6877], ["Ga", 0.7459, 0.7002, 0.1409], ["Ga", 0.3735, 0.0442, 0.0506], ["Hf", 0.5052, 0.0968, 0.3054], ["Ga", 0.901, 0.5867, 0.9063], ["Ga", 0.7921, 0.3788, 0.5098], ["Ga", 0.1976, 0.2021, 0.2352], ["O", 0.9807, 0.9525, 0.8873], ["O", 0.2846, 0.922, 0.0946], ["O", 0.493, 0.7965, 0.868], ["Hf", 0.6349, 0.7786, 0.7312], ["Ga", 0.8702, 0.0197, 0.1616], ["O", 0.5022, 0.5181, 0.9382], ["O", 0.9668, 0.4324, 0.9035], ["Ga", 0.0813, 0.7657, 0.5504], ["O", 0.8334, 0.542, 0.7659], ["N", 0.1112, 0.1375, 0.7719], ["O", 0.4739, 0.706, 0.6422], ["O", 0.2555, 0.8052, 0.3219], ["O", 0.6461, 0.8102, 0.0598], ["Ga", 0.3236, 0.6324, 0.4133], ["Hf", 0.0912, 0.0355, 0.636], ["O", 0.4382, 0.2184, 0.4258], ["O", 0.7489, 0.074, 0.0469], ["O", 0.5058, 0.4765, 0.7061], ["Ga", 0.1929, 0.2637, 0.7499], ["O", 0.7835, 0.8024, 0.6456], ["O", 0.3147, 0.8744, 0.6857], ["Ga", 0.1336, 0.2978, 0.4599], ["Hf", 0.9156, 0.5937, 0.3481], ["O", 0.6589, 0.6502, 0.8644], ["O", 0.725, 0.12, 0.5764], ["O", 0.836, 0.5898, 0.0507], ["O", 0.6702, 0.638, 0.6122], ["O", 0.8869, 0.329, 0.1275], ["N", 0.3015, 0.3206, 0.8469]]}, "run_times": ["r²SCAN and HSE06 on the channel's crystal in our DFT code (8 atoms): 26 s on 16 vCPUs (Intel Xeon).", "melt, quench and vibrations of the glass with PET-MAD, 6 runs (116 atoms): 2,248 to 2,426 s each on 4 vCPUs (AMD EPYC).", "r²SCAN relaxation of the glass in our DFT code, 6 runs (116 atoms): 146 to 1,427 s each on 16 vCPUs (AMD EPYC, Intel Xeon).", "levels of the glass in our DFT code, once with HSE06 and twice with dielectric-dependent PBE0, 6 runs (116 atoms): 472 to 779 s each on 16 vCPUs (AMD EPYC, Intel Xeon).", "melt and quench of the insulator on the channel with PET-MAD, 10 runs (242 atoms): 514 to 1,281 s each on 16 vCPUs (AMD EPYC, Intel Xeon).", "r²SCAN relaxation of the stack in our DFT code, 10 runs (242 atoms): 130 to 338 s each on 16 vCPUs (AMD EPYC, Intel Xeon)."]}